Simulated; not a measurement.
{"formula": "FeB2O4", "space_group": "P-1", "property": "infrared spectrum", "method": {"name": "r²SCAN+U (U = 2.5 eV on Fe), from the harmonic vibrations at Γ and the Born charges, with those charges from Berry phases, and with the electronic permittivity in HSE06", "program": "dft", "known_error": "In our tests of r²SCAN on 200 measured infrared and Raman lines of 41 crystals, half of the frequencies were within 1.6% and nine in ten within 7%, soft ones worst, but no intensity was compared with a measurement; none of those tests was on a magnet."}, "notes": ["In our tests HSE06's electronic permittivity was 5% below the measured one in MnO, and 7 to 25% below PBEsol+U's in four oxides.", "By symmetry, the optical modes are 21Ag, seen in Raman spectra alone; and 18Au, seen in infrared spectra alone.", "Only a few kinds of bond are examined in naming a mode's motion, so it may also stretch others.", "The lines are at their harmonic, transverse frequencies. Stability away from Γ wasn't calculated. Intensities are areas, averaged over directions and for a mole of the formula as it's written. A relative one has the largest as 100, and is null where symmetry forbids the line. Only the main shares of the kinetic energy are given.", "The remaining notes are on the crystal's structure and ground state.", "In our tests on oxides, the gap in r²SCAN with a U missed measured ones by 0.5 eV on average, and was about as often too wide as too narrow.", "r²SCAN+U can choose the wrong magnetic order, or give one to a crystal that really has none.", "With a U, an order of the d orbitals can distort a crystal far more than it really does."], "caution": "The crystal's structure or ground state is in some doubt; see the notes after the results.", "values": {"infrared_active_lines": 18, "strongest_line_cm-1": 1008, "its_intensity_km_per_mol": 1839, "total_intensity_km_per_mol": 6329, "highest_polar_longitudinal_frequency_cm-1": 1246, "lines": [{"frequency_cm-1": 167, "symmetry": "Ag", "relative_intensity": null, "raman_active": true, "kinetic_energy": "Fe 96%"}, {"frequency_cm-1": 175, "symmetry": "Ag", "relative_intensity": null, "raman_active": true, "kinetic_energy": "Fe 95%"}, {"frequency_cm-1": 204, "symmetry": "Au", "relative_intensity": 10, "raman_active": false, "kinetic_energy": "Fe 58%, O 34%"}, {"frequency_cm-1": 221, "symmetry": "Au", "relative_intensity": 9, "raman_active": false, "kinetic_energy": "Fe 58%, O 33%"}, {"frequency_cm-1": 232, "symmetry": "Ag", "relative_intensity": null, "raman_active": true, "kinetic_energy": "Fe 95%"}, {"frequency_cm-1": 255, "symmetry": "Au", "relative_intensity": 13, "raman_active": false, "kinetic_energy": "Fe 49%, O 47%"}, {"frequency_cm-1": 282, "symmetry": "Ag", "relative_intensity": null, "raman_active": true, "kinetic_energy": "O 79%, B 21%"}, {"frequency_cm-1": 340, "symmetry": "Au", "relative_intensity": 0, "raman_active": false, "kinetic_energy": "O 90%"}, {"frequency_cm-1": 346, "symmetry": "Au", "relative_intensity": 1, "raman_active": false, "kinetic_energy": "O 93%"}, {"frequency_cm-1": 347, "symmetry": "Ag", "relative_intensity": null, "raman_active": true, "kinetic_energy": "O 93%"}, {"frequency_cm-1": 380, "symmetry": "Au", "relative_intensity": 2, "raman_active": false, "kinetic_energy": "O 81%"}, {"frequency_cm-1": 399, "symmetry": "Ag", "relative_intensity": null, "raman_active": true, "kinetic_energy": "O 81%, B 17%"}, {"frequency_cm-1": 424, "symmetry": "Ag", "relative_intensity": null, "raman_active": true, "kinetic_energy": "O 90%"}, {"frequency_cm-1": 446, "symmetry": "Ag", "relative_intensity": null, "raman_active": true, "kinetic_energy": "O 79%, B 17%"}, {"frequency_cm-1": 451, "symmetry": "Au", "relative_intensity": 6, "raman_active": false, "kinetic_energy": "O 91%"}, {"frequency_cm-1": 492, "symmetry": "Au", "relative_intensity": 0, "raman_active": false, "kinetic_energy": "O 92%"}, {"frequency_cm-1": 562, "symmetry": "Ag", "relative_intensity": null, "raman_active": true, "kinetic_energy": "O 92%"}, {"frequency_cm-1": 589, "symmetry": "Ag", "relative_intensity": null, "raman_active": true, "kinetic_energy": "O 62%, B 37%"}, {"frequency_cm-1": 601, "symmetry": "Ag", "relative_intensity": null, "raman_active": true, "kinetic_energy": "O 83%, B 17%", "motion": "stretches B–O"}, {"frequency_cm-1": 628, "symmetry": "Ag", "relative_intensity": null, "raman_active": true, "kinetic_energy": "O 75%, B 25%", "motion": "stretches B–O"}, {"frequency_cm-1": 639, "symmetry": "Au", "relative_intensity": 3, "raman_active": false, "kinetic_energy": "O 84%, B 16%"}, {"frequency_cm-1": 649, "symmetry": "Ag", "relative_intensity": null, "raman_active": true, "kinetic_energy": "B 70%, O 30%"}, {"frequency_cm-1": 698, "symmetry": "Au", "relative_intensity": 3, "raman_active": false, "kinetic_energy": "O 88%"}, {"frequency_cm-1": 707, "symmetry": "Ag", "relative_intensity": null, "raman_active": true, "kinetic_energy": "O 59%, B 41%"}, {"frequency_cm-1": 732, "symmetry": "Au", "relative_intensity": 12, "raman_active": false, "kinetic_energy": "O 85%, B 15%"}, {"frequency_cm-1": 771, "symmetry": "Au", "relative_intensity": 45, "raman_active": false, "kinetic_energy": "B 64%, O 36%", "motion": "stretches B–O"}, {"frequency_cm-1": 790, "symmetry": "Ag", "relative_intensity": null, "raman_active": true, "kinetic_energy": "O 98%"}, {"frequency_cm-1": 853, "symmetry": "Ag", "relative_intensity": null, "raman_active": true, "kinetic_energy": "O 75%, B 25%", "motion": "stretches B–O"}, {"frequency_cm-1": 855, "symmetry": "Ag", "relative_intensity": null, "raman_active": true, "kinetic_energy": "O 97%"}, {"frequency_cm-1": 886, "symmetry": "Au", "relative_intensity": 14, "raman_active": false, "kinetic_energy": "B 67%, O 33%", "motion": "stretches B–O"}, {"frequency_cm-1": 932, "symmetry": "Au", "relative_intensity": 48, "raman_active": false, "kinetic_energy": "B 77%, O 23%", "motion": "stretches B–O"}, {"frequency_cm-1": 959, "symmetry": "Au", "relative_intensity": 31, "raman_active": false, "kinetic_energy": "B 68%, O 31%", "motion": "stretches B–O"}, {"frequency_cm-1": 974, "symmetry": "Ag", "relative_intensity": null, "raman_active": true, "kinetic_energy": "B 57%, O 43%", "motion": "stretches B–O"}, {"frequency_cm-1": 982, "symmetry": "Au", "relative_intensity": 29, "raman_active": false, "kinetic_energy": "O 73%, B 27%", "motion": "stretches B–O"}, {"frequency_cm-1": 1008, "symmetry": "Au", "relative_intensity": 100, "raman_active": false, "kinetic_energy": "B 60%, O 40%", "motion": "stretches B–O"}, {"frequency_cm-1": 1082, "symmetry": "Ag", "relative_intensity": null, "raman_active": true, "kinetic_energy": "B 91%", "motion": "stretches B–O"}, {"frequency_cm-1": 1094, "symmetry": "Au", "relative_intensity": 18, "raman_active": false, "kinetic_energy": "B 88%", "motion": "stretches B–O"}, {"frequency_cm-1": 1099, "symmetry": "Ag", "relative_intensity": null, "raman_active": true, "kinetic_energy": "B 90%", "motion": "stretches B–O"}, {"frequency_cm-1": 1126, "symmetry": "Ag", "relative_intensity": null, "raman_active": true, "kinetic_energy": "B 63%, O 37%", "motion": "stretches B–O"}]}, "structure": {"cell": {"a": 4.434, "b": 5.5, "c": 5.569, "alpha": 61.46, "beta": 74.77, "gamma": 74.45}, "sites": [["Fe", "2i", 0.245, 0.3428, 0.1626], ["B", "2i", 0.1225, 0.0789, 0.797], ["B", "2i", 0.379, 0.7047, 0.4184], ["O", "2i", 0.0211, 0.7976, 0.9957], ["O", "2i", 0.038, 0.7773, 0.4403], ["O", "2i", 0.4626, 0.0532, 0.728], ["O", "2i", 0.4785, 0.5084, 0.6975]], "relaxed_in": "r²SCAN+U (U = 2.5 eV on Fe)", "starting_structure": "a calculated one from the Materials Project"}, "ground_state": {"method": "r²SCAN+U", "program": "dft", "energy_above_hull_meV_per_atom": 17, "magnetic_order": "antiferromagnetic"}, "notes_on_the_results": {"notes": ["The Born charges, as means over directions and each element's atoms, are 2.46 for Fe, 2.46 for B and −1.85 for O. A line's dipole needn't follow from the mean Born charges, since their principal values run from −2.50 to −1.07 for O.", "The remaining notes are on the crystal's structure and ground state.", "The crystal's relaxation began in space group C2/c with 14 atoms in the primitive cell, and didn't keep that symmetry.", "Against the structure on which the magnetic orders were first compared, the lowest one's relaxation strains the crystal by up to 1.3% and shifts atoms by up to 0.05 Å."]}, "run_times": {"this_property": ["r²SCAN+U finite-difference Γ-point phonons with their ground state (28 atoms, 48 k-points, spin-polarised): 57 min on 16 vCPUs (AMD EPYC).", "r²SCAN+U single point with Berry-phase polarisation, 43 runs (28 atoms, 48 k-points, spin-polarised): 61 s to 2.5 min each on 16 vCPUs, summing to 67 min.", "HSE06 single point (28 atoms, 12 k-points, spin-polarised): 3.4 min on 16 vCPUs (AMD EPYC).", "HSE06 DFPT permittivity and Born charges with their ground state (28 atoms, 12 k-points, spin-polarised): 21 min on 16 vCPUs (AMD EPYC).", "Together these used 40 vCPU-hours."]}}